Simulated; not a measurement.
{"material": "Pt(111) on ReB₂(10−10) (rhenium diboride structure)", "family": "metal films on borides", "design": {"metal": "Pt(111)", "substrate": "ReB2(10-10)"}, "interface": "Pt(111) on ReB₂(10−10) (rhenium diboride structure)", "metal_structure": "fcc", "model": "A clean film on a clean face, at 0 K. It is strained to a common cell with at least six of its atoms to a layer, and never to a smaller one or a multiple of that, even where the two lattices match, so it usually meets the face at many different sites. The work of adhesion is the work to part them, or twice the metal's surface energy if that is less. The contact angle follows from it by the Young–Dupré equation.", "method": "r²SCAN+rVV10 with PAW at 450 eV, in the DFT code. The learned potential PET-MAD searched for the face's reconstruction and the film's placing, and DFT relaxed the lowest that it found, with the ceramic's lower half held and the film's outer layers rigid. There is no dipole correction. Each material's crystal and surface energy, and an insulator's band edges, were calculated once beforehand, and aren't among this design's timed runs.", "check_against_measurements": {"summary": "The work of adhesion was compared with published wetting, mostly read at second hand (Samsonov 1973, Passerone 2006 and 2007, and others). Nearly all is of liquid drops, whose works were divided by 0.78, the median ratio of the liquids' measured tensions to the calculated surface energies. On 18 pairs, changes were 1.21 J/m² off, against 1.36 for predicting none. All 18 were calculated to wet fully, though 13 were measured at over 90°, perhaps on oxidised faces. Each value is then twice the metal's surface energy, whatever the substrate. With one disputed pair, Cu on TiB₂, the method is no better than predicting no change. The height is unchecked. Those pairs are all on TiB₂, ZrB₂ and HfB₂, so the other borides are unchecked, as are films of Sb, Bi and compounds.", "properties": {"work of adhesion": {"bar": "missed, with an error in a change of 1.21 J/m² where at most 0.45 was allowed, and 55% of signs right where 80% were needed", "least_change_taken_as_resolved": "1.3 J/m²"}}}, "known_limit": "The work to part is the strained film's, while the metal's surface energy is the unstrained one. The contact angle, the cap on the work of adhesion and any interface energy therefore mix the two, and may be biased where the strain changes the film's area by over 5%, as it does in this cell. The size of that bias wasn't calculated.", "work_of_adhesion_J_per_m2": 4.2, "work_to_part_J_per_m2": 4.65, "work_to_part_before_sides_relax_J_per_m2": 5.24, "work_to_part_by_PET_MAD_J_per_m2": 3.72, "given_back_as_sides_relax_J_per_m2": {"film": 0.32, "ceramic": 0.26}, "contact_angle_degrees": 0, "metal_surface_energy_J_per_m2": 2.1, "ceramic_surface_energy_mean_of_both_faces_J_per_m2": 3.74, "first_layer_above_highest_ceramic_atom_angstrom": 2.05, "first_layer_to_nearest_ceramic_atom": {"Pt–Re": {"least_angstrom": 2.52, "mean_angstrom": 2.77, "film_atoms": 14, "film_atoms_near_the_least": 10, "near_means_within_angstrom": 0.35}, "Pt–B": {"least_angstrom": 2.07, "mean_angstrom": 2.48, "film_atoms": 14, "film_atoms_near_the_least": 8, "near_means_within_angstrom": 0.35}}, "in_the_top_angstrom_of_a_cell_of_the_bare_face": "2 Re and 4 B", "area_angstrom2": 86.4, "film_principal_strains": [-0.0179, -0.0582], "angle_as_laid_between_film_shortest_in_plane_bond_and_face_shortest_repeat_degrees": 23.2, "k_mesh": [3, 3, 1], "crystals": ["ReB₂ is indexed in P63/mmc, with a = 2.897 Å, c = 7.457 Å, as DFT relaxed it. It started from the Crystallography Open Database's entry 2310090, which PET-MAD relaxed first."], "structure_relaxed_by_PET_MAD": {"cell_angstrom": [[5.794, 7.457, 0.0], [-5.794, 7.457, 0.0], [0.0, 0.0, 28.461]], "elements": ["Re", "Re", "Re", "Re", "B", "B", "B", "B", "B", "B", "B", "B", "Re", "Re", "Re", "Re", "B", "B", "B", "B", "B", "B", "B", "B", "Re", "Re", "Re", "Re", "B", "B", "B", "B", "B", "B", "B", "B", "Re", "Re", "Re", "Re", "B", "B", "B", "B", "B", "B", "B", "B", "Re", "Re", "Re", "Re", "B", "B", "B", "B", "B", "B", "B", "B", "Re", "Re", "Re", "Re", "B", "B", "B", "B", "B", "B", "B", "B", "Re", "Re", "Re", "Re", "B", "B", "B", "B", "B", "B", "B", "B", "Re", "Re", "Re", "Re", "B", "B", "B", "B", "B", "B", "B", "B", "Pt", "Pt", "Pt", "Pt", "Pt", "Pt", "Pt", "Pt", "Pt", "Pt", "Pt", "Pt", "Pt", "Pt", "Pt", "Pt", "Pt", "Pt", "Pt", "Pt", "Pt", "Pt", "Pt", "Pt", "Pt", "Pt", "Pt", "Pt", "Pt", "Pt", "Pt", "Pt", "Pt", "Pt", "Pt", "Pt", "Pt", "Pt", "Pt", "Pt", "Pt", "Pt", "Pt", "Pt", "Pt", "Pt", "Pt", "Pt", "Pt", "Pt", "Pt", "Pt", "Pt", "Pt", "Pt", "Pt"], "positions_angstrom": [[-2.896, 9.321, 5.502], [0.001, 1.864, 5.502], [0.001, 9.321, 5.502], [2.898, 9.321, 5.502], [2.899, 4.072, 5.5], [0.002, 4.072, 5.5], [0.002, 11.529, 5.5], [-2.896, 4.072, 5.5], [2.898, 7.113, 5.502], [0.001, 7.113, 5.502], [0.001, 14.57, 5.502], [-2.896, 7.113, 5.502], [-1.448, 13.049, 6.213], [1.45, 5.592, 6.213], [-4.345, 5.592, 6.213], [-1.448, 5.592, 6.213], [-1.447, 10.831, 6.113], [1.45, 3.374, 6.113], [1.45, 10.831, 6.113], [-1.447, 3.374, 6.113], [-1.447, 7.811, 6.113], [-4.345, 7.811, 6.113], [1.45, 7.811, 6.113], [4.347, 7.811, 6.113], [-1.448, 9.321, 7.865], [-4.346, 9.321, 7.865], [1.449, 9.321, 7.865], [-1.448, 1.864, 7.865], [-1.448, 11.536, 7.872], [1.449, 4.079, 7.872], [1.449, 11.536, 7.872], [-1.448, 4.079, 7.872], [4.346, 7.106, 7.872], [1.449, 7.106, 7.872], [-4.346, 7.106, 7.872], [-1.448, 7.106, 7.872], [2.897, 5.593, 8.704], [-0.0, 5.593, 8.704], [0.0, 13.05, 8.704], [-2.897, 5.593, 8.704], [-2.897, 10.827, 8.704], [-0.0, 3.37, 8.704], [0.0, 10.827, 8.704], [2.897, 10.827, 8.704], [-2.897, 7.815, 8.704], [0.0, 0.358, 8.704], [-0.0, 7.815, 8.704], [2.897, 7.815, 8.704], [-2.899, 9.318, 10.402], [0.001, 1.862, 10.401], [0.007, 9.321, 10.403], [2.901, 9.32, 10.4], [2.898, 4.081, 10.382], [-0.003, 4.084, 10.377], [0.005, 11.541, 10.384], [-2.896, 4.086, 10.383], [2.903, 7.1, 10.377], [0.001, 7.102, 10.382], [0.001, 14.556, 10.385], [-2.902, 7.101, 10.385], [4.349, 5.586, 11.222], [1.451, 5.589, 11.215], [-4.345, 5.591, 11.242], [-1.448, 5.594, 11.218], [-1.444, 10.829, 11.221], [1.443, 3.369, 11.217], [1.453, 10.829, 11.232], [-1.448, 3.373, 11.221], [-1.452, 7.812, 11.22], [-4.349, 7.814, 11.236], [1.456, 7.811, 11.214], [4.346, 7.812, 11.223], [-1.444, 9.317, 12.876], [-4.366, 9.31, 12.907], [1.472, 9.324, 12.891], [-1.448, 1.858, 12.898], [-1.432, 11.518, 12.909], [1.43, 4.091, 12.878], [1.463, 11.553, 12.917], [-1.444, 4.108, 12.883], [4.344, 7.072, 12.888], [1.472, 7.089, 12.88], [-4.358, 7.086, 12.92], [-1.462, 7.122, 12.908], [2.897, 5.534, 13.64], [0.002, 5.641, 13.64], [-0.017, 13.039, 13.692], [-2.873, 5.592, 13.688], [-2.909, 10.798, 13.667], [-0.011, 3.404, 13.67], [0.025, 10.804, 13.735], [2.924, 10.844, 13.736], [-2.917, 7.827, 13.742], [-0.029, 0.332, 13.753], [0.015, 7.838, 13.666], [2.912, 7.776, 13.677], [-2.294, 3.927, 15.772], [-1.819, 6.584, 15.954], [-3.815, 8.266, 15.654], [-0.133, 2.405, 15.496], [0.59, 7.643, 15.697], [-1.419, 9.294, 15.676], [-3.402, 10.964, 15.714], [0.27, 4.96, 16.088], [0.981, 10.326, 15.622], [-0.996, 12.006, 15.957], [2.746, 6.21, 16.099], [-4.312, 5.567, 15.988], [-0.522, 14.681, 15.814], [3.108, 8.757, 15.51], [-1.627, 2.586, 18.11], [-1.228, 5.228, 18.355], [-3.289, 6.869, 18.306], [-5.348, 8.471, 18.17], [1.268, 6.334, 18.366], [-0.803, 7.924, 18.25], [-2.872, 9.513, 18.195], [0.862, 3.624, 18.32], [1.688, 8.97, 18.094], [-0.377, 10.555, 18.249], [-2.448, 12.164, 18.339], [2.092, 11.608, 18.312], [0.037, 13.254, 18.341], [3.779, 7.428, 18.316], [-1.011, 1.235, 20.695], [-0.597, 3.898, 20.695], [-2.667, 5.496, 20.695], [-4.736, 7.094, 20.695], [1.886, 4.963, 20.695], [-0.184, 6.561, 20.695], [-2.253, 8.159, 20.695], [-4.322, 9.757, 20.695], [2.3, 7.627, 20.695], [0.23, 9.225, 20.695], [-1.839, 10.822, 20.695], [2.714, 10.29, 20.695], [0.644, 11.888, 20.695], [-1.425, 13.486, 20.695], [-2.115, 4.076, 22.961], [-1.701, 6.739, 22.961], [-3.771, 8.337, 22.961], [-0.046, 2.478, 22.961], [0.782, 7.804, 22.961], [-1.287, 9.402, 22.961], [-3.357, 11.0, 22.961], [0.368, 5.141, 22.961], [1.196, 10.467, 22.961], [-0.873, 12.065, 22.961], [2.852, 6.206, 22.961], [-4.184, 5.674, 22.961], [-0.459, 14.728, 22.961], [3.266, 8.87, 22.961]]}, "structure_relaxed_by_DFT": {"cell_angstrom": [[5.794, 7.457, 0.0], [-5.794, 7.457, 0.0], [0.0, 0.0, 28.461]], "elements": ["Re", "Re", "Re", "Re", "B", "B", "B", "B", "B", "B", "B", "B", "Re", "Re", "Re", "Re", "B", "B", "B", "B", "B", "B", "B", "B", "Re", "Re", "Re", "Re", "B", "B", "B", "B", "B", "B", "B", "B", "Re", "Re", "Re", "Re", "B", "B", "B", "B", "B", "B", "B", "B", "Re", "Re", "Re", "Re", "B", "B", "B", "B", "B", "B", "B", "B", "Re", "Re", "Re", "Re", "B", "B", "B", "B", "B", "B", "B", "B", "Re", "Re", "Re", "Re", "B", "B", "B", "B", "B", "B", "B", "B", "Re", "Re", "Re", "Re", "B", "B", "B", "B", "B", "B", "B", "B", "Pt", "Pt", "Pt", "Pt", "Pt", "Pt", "Pt", "Pt", "Pt", "Pt", "Pt", "Pt", "Pt", "Pt", "Pt", "Pt", "Pt", "Pt", "Pt", "Pt", "Pt", "Pt", "Pt", "Pt", "Pt", "Pt", "Pt", "Pt", "Pt", "Pt", "Pt", "Pt", "Pt", "Pt", "Pt", "Pt", "Pt", "Pt", "Pt", "Pt", "Pt", "Pt", "Pt", "Pt", "Pt", "Pt", "Pt", "Pt", "Pt", "Pt", "Pt", "Pt", "Pt", "Pt", "Pt", "Pt"], "positions_angstrom": [[-2.896, 9.321, 5.502], [0.001, 1.864, 5.502], [0.001, 9.321, 5.502], [2.898, 9.321, 5.502], [2.899, 4.072, 5.5], [0.002, 4.072, 5.5], [0.002, 11.529, 5.5], [-2.896, 4.072, 5.5], [2.898, 7.113, 5.502], [0.001, 7.113, 5.502], [0.001, 14.57, 5.502], [-2.896, 7.113, 5.502], [-1.448, 13.049, 6.213], [1.45, 5.592, 6.213], [-4.345, 5.592, 6.213], [-1.448, 5.592, 6.213], [-1.447, 10.831, 6.113], [1.45, 3.374, 6.113], [1.45, 10.831, 6.113], [-1.447, 3.374, 6.113], [-1.447, 7.811, 6.113], [-4.345, 7.811, 6.113], [1.45, 7.811, 6.113], [4.347, 7.811, 6.113], [-1.448, 9.321, 7.865], [-4.346, 9.321, 7.865], [1.449, 9.321, 7.865], [-1.448, 1.864, 7.865], [-1.448, 11.536, 7.872], [1.449, 4.079, 7.872], [1.449, 11.536, 7.872], [-1.448, 4.079, 7.872], [4.346, 7.106, 7.872], [1.449, 7.106, 7.872], [-4.346, 7.106, 7.872], [-1.448, 7.106, 7.872], [2.897, 5.593, 8.704], [0.0, 5.593, 8.704], [0.0, 13.05, 8.704], [-2.897, 5.593, 8.704], [-2.897, 10.827, 8.704], [0.0, 3.37, 8.704], [0.0, 10.827, 8.704], [2.897, 10.827, 8.704], [-2.897, 7.815, 8.704], [0.0, 0.358, 8.704], [0.0, 7.815, 8.704], [2.897, 7.815, 8.704], [-2.898, 9.322, 10.419], [0.002, 1.866, 10.412], [0.006, 9.324, 10.42], [2.904, 9.322, 10.414], [2.9, 4.087, 10.384], [-0.0, 4.092, 10.379], [0.007, 11.548, 10.385], [-2.892, 4.093, 10.384], [2.904, 7.095, 10.379], [0.002, 7.1, 10.383], [0.003, 14.554, 10.384], [-2.897, 7.097, 10.385], [4.349, 5.589, 11.227], [1.452, 5.595, 11.224], [-4.341, 5.595, 11.238], [-1.443, 5.6, 11.225], [-1.442, 10.833, 11.224], [1.446, 3.376, 11.216], [1.456, 10.835, 11.224], [-1.445, 3.379, 11.219], [-1.449, 7.813, 11.224], [-4.345, 7.813, 11.227], [1.457, 7.81, 11.213], [4.35, 7.809, 11.219], [-1.442, 9.325, 12.882], [-4.361, 9.318, 12.879], [1.469, 9.332, 12.865], [-1.448, 1.864, 12.874], [-1.43, 11.535, 12.912], [1.433, 4.11, 12.888], [1.467, 11.558, 12.907], [-1.439, 4.122, 12.894], [4.348, 7.062, 12.892], [1.475, 7.08, 12.887], [-4.351, 7.091, 12.909], [-1.458, 7.116, 12.912], [2.899, 5.538, 13.697], [0.007, 5.657, 13.705], [-0.009, 13.05, 13.726], [-2.871, 5.598, 13.722], [-2.914, 10.808, 13.648], [-0.008, 3.39, 13.649], [0.036, 10.809, 13.702], [2.923, 10.842, 13.725], [-2.923, 7.842, 13.708], [-0.016, 0.343, 13.713], [0.027, 7.846, 13.645], [2.916, 7.804, 13.648], [-2.298, 3.929, 15.767], [-1.82, 6.605, 15.953], [-3.804, 8.317, 15.603], [-0.12, 2.46, 15.493], [0.59, 7.663, 15.668], [-1.396, 9.321, 15.636], [-3.355, 10.998, 15.694], [0.299, 4.992, 16.123], [1.003, 10.338, 15.563], [-0.963, 12.044, 15.989], [2.768, 6.255, 16.11], [-4.298, 5.605, 16.014], [-0.486, 14.741, 15.78], [3.144, 8.773, 15.47], [-1.623, 2.596, 18.088], [-1.226, 5.234, 18.347], [-3.273, 6.893, 18.3], [-5.333, 8.486, 18.157], [1.277, 6.346, 18.369], [-0.789, 7.936, 18.249], [-2.853, 9.531, 18.151], [0.872, 3.62, 18.332], [1.696, 8.973, 18.021], [-0.36, 10.559, 18.253], [-2.434, 12.178, 18.334], [2.094, 11.61, 18.309], [0.048, 13.271, 18.344], [3.795, 7.455, 18.32], [-1.054, 1.197, 20.664], [-0.64, 3.86, 20.664], [-2.71, 5.458, 20.664], [-4.779, 7.056, 20.664], [1.843, 4.925, 20.664], [-0.226, 6.523, 20.664], [-2.296, 8.121, 20.664], [-4.365, 9.719, 20.664], [2.257, 7.588, 20.664], [0.188, 9.186, 20.664], [-1.882, 10.784, 20.664], [2.671, 10.252, 20.664], [0.601, 11.85, 20.664], [-1.468, 13.448, 20.664], [-2.158, 4.037, 22.931], [-1.744, 6.701, 22.931], [-3.814, 8.299, 22.931], [-0.088, 2.44, 22.931], [0.739, 7.766, 22.931], [-1.33, 9.364, 22.931], [-3.4, 10.962, 22.931], [0.325, 5.103, 22.931], [1.153, 10.429, 22.931], [-0.916, 12.027, 22.931], [2.809, 6.168, 22.931], [-4.227, 5.635, 22.931], [-0.502, 14.69, 22.931], [3.223, 8.831, 22.931]]}, "work_of_adhesion_is_capped": "The calculated work to part is larger than the metal's own work of cohesion, so the work of adhesion is the latter. The work to part is the interface's, and a margin of under about 0.1 J/m² doesn't settle which would break first.", "run_times": ["search of a film's placings with PET-MAD (152 atoms): 112 s on 16 vCPUs (AMD EPYC).", "r²SCAN+rVV10 relaxation of a slab, 5 runs (56 to 152 atoms): 86 to 615 s each on 16 vCPUs (AMD EPYC, Intel Xeon)."]}